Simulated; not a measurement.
{"formula": "B4C", "space_group": "R-3m", "property": "sound speeds, the Debye temperature, and rough estimates of the thermal conductivity", "method": {"name": "Christoffel's equation for sound, starting from the crystal as relaxed in optB88-vdW", "program": "VASP 6.6.1", "run_in": "optB88-vdW", "by_quantity": ["Debye temperature, longitudinal speed of sound, transverse speed of sound: optB88-vdW, from the elastic constants"], "in_general": "The elastic constants, from strained cells in the ground state's own method, give the speeds and the Debye temperature. Cahill's model gives the conductivity of a glass, and Slack's formula a rough one for the crystal, with no scattering calculated and the anharmonicity guessed from Poisson's ratio. In our test on 51 measured crystals, with r²SCAN's elastic constants, Slack's was typically off by a factor of 2.6, either way. The ground state's own program gives the stresses. Our own scripts fit the elastic constants to them, and apply the published formulas.", "caveats": ["This is the ideal B₁₂(CCC) structure that was first published. Real boron carbide has mostly B₁₁C icosahedra and C–B–C chains, and a model of that is calculated apart."]}, "values": {"longitudinal_sound_speed_of_a_polycrystal_in_km/s": 13.7, "shear_sound_speed_of_a_polycrystal_in_km/s": 8.51, "Debye_mean_of_the_sound_speeds_in_km/s": 9.35, "highest_sound_speed_in_any_direction_in_km/s": 14.54, "lowest_sound_speed_in_any_direction_in_km/s": 7.61, "acoustic_impedance_of_a_polycrystal_in_MRayl": 33.9, "Debye_temperature_from_the_elastic_constants_in_K": 1427, "least_lattice_thermal_conductivity_at_300_K_by_Cahill's_model_in_W/(m_K)": 1.87, "lattice_thermal_conductivity_at_300_K_by_Slack's_formula_in_W/(m_K)": 75.0}, "structure": {"cell": {"a": 5.645, "c": 12.106}, "sites": [["B", "18h", 0.1081, 0.8919, 0.3859], ["B", "18h", 0.166, 0.834, 0.1405], ["C", "3a", 0, 0, 0], ["C", "6c", 0, 0, 0.1099]], "relaxed_in": "optB88-vdW", "starting_structure": "a calculated one from the Materials Project"}, "notes_on_the_results": {"notes": ["Sound, from the elastic constants by VASP's optB88-vdW: in a polycrystal 13.70 km/s lengthwise and 8.51 in shear, from a bulk modulus of 225 GPa, a shear modulus of 179 GPa and a density of 2.47 g/cm³. Its acoustic impedance is 33.9 MRayl.", "The three waves' speeds in km/s are 14.20, 8.98 and 7.61 along a; 14.54, 7.72 and 7.72 along c. Over all directions they range from 7.61 to 14.54.", "Debye temperature: 1427 K, from a mean speed of 9.35 km/s, which is over the single crystal's directions and weights the slowest waves most.", "Cahill's model gives 1.87 W/(m K) at 300 K for the conductivity that its lattice would have as a glass, which is roughly the least that it could have.", "Slack's formula gives 75 W/(m K) at 300 K, for 15 atoms in the primitive cell and a Grüneisen parameter of 1.23, which is only guessed from Poisson's ratio, 0.19. No scattering of phonons was calculated."]}, "run_times": {"this_calculation": ["The learned potential PET-OMat, finite-difference Hessian to precondition DFT's relaxation, 5 runs (15 atoms): 11 to 13 s each on 4 vCPUs, summing to 61 s.", "VASP, optB88-vdW relaxation in a fixed cell for the elastic constants, 5 runs (15 atoms, 175 k-points): from 40 s (2 steps) to 94 s (4 steps) on 32 vCPUs, summing to 6.4 min.", "Together these used 3.5 vCPU-hours."]}}